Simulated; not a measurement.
{"material": "amorphous SiO₂/largely crystalline HfO₂ with an oxide layer of 75% Nd and 25% Sm", "family": "dipole layers between amorphous silica and largely crystalline hafnia", "design": {"dopant": "Sm", "codopant": "Nd", "share": 75}, "added_cations_1e14_per_cm2": {"Nd": 5.44, "Sm": 1.81}, "method": "Learned potentials made this structure. NEP89 quenched the two films, and PET-MAD relaxed them, and then, with every mass set to 25 u, melted the middle of the stack at 5000 K, held it at 3200 K for 4.5 ps, cooled it to 1400 K in 9 ps and then to 100 K, and relaxed it. r²SCAN in our DFT code at 500 eV (PAW, Γ point, dipole correction) then relaxed it for up to 12 steps, towards 0.12 eV/Å. Atoms tagged 0 stayed where the potentials put them, and those tagged 2 moved as one body. The undoped stacks' and crystalline oxides' values were calculated beforehand in our DFT code, with the same PAW files. A threshold shift is the vacuum step of a blank, which is the same stack with a layer of HfO₂, less this stack's. The learned potential is poor for open 4f shells, so it melted La in place of Nd, and only the DFT relaxation tells the two apart. There Nd is trivalent, with its 4f electrons held in the core, so their levels are left out of the gap. The learned potential is poor for open 4f shells, so it melted Y in place of Sm, and only the DFT relaxation tells the two apart. There Sm is trivalent, with its 4f electrons held in the core, so their levels are left out of the gap.", "check_against_measurements": "This method missed its check: for six elements, differences between mean shifts were 0.32 V off, where 0.25 was allowed and predicting no change gives 0.44. That supports a large change's direction, and not its size. The other quantities are unchecked. No measured shift was compared for Nd. No measured shift was compared for Sm.", "limits": "There is no silicon channel, gate metal or fixed charge, and the layer was put at the interface by hand. The potentials have no explicit long-range electrostatics. PET-MAD's energies favour large dipoles more than r²SCAN's do, so it probably exaggerates differences between layers. The slab's free faces can set its gap. The melt's height is fixed by an assumed volume for each oxide, which the added thickness mostly repeats.", "note": "This is one small glass. Its step scatters from glass to glass by 0.6 to 1.2 V, depending on the layer, so only the mean of many is a prediction. A state's shares are as our DFT code divides it among the atoms, and another division would give other shares.", "caution": "Some of these results are doubtful; see the notes after them.", "zero_of_the_shifts": "The blank only adds HfO₂ to HfO₂, which should shift nothing, yet its vacuum step lies 0.26 ± 0.05 V from that of the stack with no layer, for an unknown cause. So the zero of these shifts is unsure by about that much, and those from the blank were mostly more negative than the measured ones.", "threshold_shift_of_all_cells_V": {"mean": -0.48, "standard_error": 0.07, "cells": 128, "mean_from_the_stack_with_no_layer": -0.215}, "r2SCAN": {"vacuum_step_hafnia_less_silica_eV": -2.157, "slab_gap_eV": 3.761, "highest_filled_state_shares": {"Si": 0.02, "O": 0.96, "Hf": 0.0, "Nd": 0.02, "Sm": 0.0}, "lowest_empty_state_shares": {"Si": 0.0, "O": 0.4, "Hf": 0.59, "Nd": 0.0, "Sm": 0.0}, "threshold_shift_V": 0.373, "largest_force_left_eV_per_angstrom": 0.074, "dopants": {"Nd": {"effective_coordination_number": 5.59, "oxygen_bond_angstrom": 2.39, "share_of_its_oxygens_on_Si": 0.52, "share_of_its_oxygens_on_Hf": 0.52}, "Sm": {"effective_coordination_number": 5.66, "oxygen_bond_angstrom": 2.322, "share_of_its_oxygens_on_Si": 0.5, "share_of_its_oxygens_on_Hf": 0.5}}, "Si_O_Si_bridges": 41, "oxygens_on_one_Si": 14, "O_O_bonds": 0}, "structure_from_the_learned_potentials": {"cell_angstrom": [10.5, 10.5, 29.0], "elements": "Si Si Si O O Si O Si O O O O O Si O Si O Si O O O Si O O Si O O O O O Si Si Si O Si Si O Si O O O O Si O Si O O O O O Si Si O O O Si Si O O O Si O O Si O O O O O O O O O O Hf O Hf Hf Hf O O Hf O O O O O O Hf Hf O Hf Hf O O Hf Hf O O Hf Hf Hf O O O Hf O Hf O Hf Hf O O O O O Hf O O Hf O O O O O O O O O O Hf O O O O O Hf O O Hf O O O Hf O Nd Nd O O O O Sm Nd O Sm O O Nd O O O Nd O Nd", "tags": "01111111100001010101110111110010001100111110011111000000000100001001011121112222112112211221212212122121211122121112112211112121121122212122222111111111111111111111", "positions_angstrom": [[6.223, 4.49, 6.398], [5.901, 4.16, 9.481], [8.38, 2.64, 10.581], [2.274, 2.366, 11.277], [2.545, 8.9, 10.89], [0.403, 5.869, 10.772], [0.787, 5.045, 9.411], [2.225, 6.042, 13.315], [9.373, 5.438, 11.164], [4.187, 0.811, 5.748], [7.568, 8.087, 5.849], [6.368, 3.982, 7.926], [7.666, 4.291, 5.65], [3.806, 8.308, 11.653], [9.73, 7.758, 7.33], [6.165, 9.884, 12.191], [4.166, 2.169, 7.942], [5.671, 2.059, 13.498], [9.373, 4.705, 7.585], [8.935, 2.509, 12.085], [6.887, 8.962, 13.271], [1.328, 10.179, 15.131], [4.89, 8.663, 6.203], [1.582, 1.075, 15.916], [8.222, 6.469, 11.791], [5.76, 5.73, 9.611], [7.568, 7.338, 10.596], [6.634, 9.775, 10.628], [3.679, 10.112, 8.041], [10.27, 10.38, 7.058], [7.347, 10.436, 9.305], [9.988, 9.17, 8.072], [6.169, 7.696, 6.658], [6.127, 0.39, 8.223], [6.176, 7.25, 9.766], [3.838, 2.442, 11.03], [9.416, 6.224, 5.301], [9.2, 7.764, 5.796], [9.684, 3.105, 9.759], [1.372, 5.484, 12.033], [3.411, 7.096, 12.707], [1.295, 6.665, 14.473], [1.022, 8.966, 10.346], [8.571, 9.499, 8.749], [10.389, 3.931, 8.597], [4.89, 7.807, 10.578], [8.028, 1.254, 9.865], [7.085, 3.575, 10.408], [0.223, 10.155, 11.047], [6.633, 3.232, 14.055], [9.216, 4.729, 5.954], [3.746, 9.859, 6.421], [6.428, 7.874, 8.282], [5.076, 3.48, 5.793], [2.205, 9.547, 5.88], [0.645, 10.102, 5.725], [0.906, 2.618, 6.055], [0.977, 9.071, 8.692], [0.717, 1.18, 5.253], [0.409, 7.467, 10.611], [3.995, 2.358, 6.322], [5.842, 6.102, 6.36], [2.51, 2.918, 5.929], [4.596, 0.791, 8.704], [4.393, 1.057, 10.283], [0.59, 2.769, 7.675], [10.373, 3.712, 5.379], [4.566, 9.523, 12.449], [10.183, 8.895, 5.03], [9.063, 7.149, 12.979], [4.498, 3.624, 10.114], [4.514, 2.636, 12.53], [9.871, 4.604, 22.148], [3.334, 9.584, 17.488], [6.86, 7.058, 16.654], [6.443, 0.92, 12.664], [1.122, 0.469, 22.441], [6.371, 8.378, 23.538], [2.867, 3.131, 23.54], [6.371, 9.851, 22.149], [6.094, 5.968, 18.205], [9.977, 1.83, 19.754], [6.37, 1.879, 21.955], [4.422, 0.595, 20.15], [4.675, 5.764, 20.299], [4.619, 1.834, 23.913], [1.121, 1.839, 23.913], [4.698, 3.177, 20.153], [6.234, 1.72, 19.682], [9.871, 3.133, 23.541], [2.872, 9.854, 22.155], [9.926, 7.4, 19.747], [6.368, 3.13, 23.54], [6.797, 8.474, 18.389], [1.121, 7.087, 23.914], [9.874, 8.382, 23.542], [10.075, 2.041, 16.027], [2.871, 1.882, 21.955], [6.549, 0.686, 17.891], [4.62, 0.467, 22.44], [4.618, 5.716, 22.434], [8.245, 10.051, 17.634], [6.374, 7.128, 21.951], [1.202, 3.173, 19.904], [8.117, 1.835, 23.912], [3.006, 9.683, 19.355], [2.849, 5.558, 18.19], [2.943, 2.26, 19.884], [8.122, 7.084, 23.907], [1.12, 5.721, 22.438], [6.237, 7.211, 19.787], [1.117, 4.281, 23.967], [9.351, 3.572, 19.127], [7.438, 5.801, 15.298], [7.978, 8.661, 16.163], [4.619, 4.276, 23.961], [0.441, 4.552, 18.572], [1.016, 5.858, 20.326], [9.877, 1.884, 21.957], [2.872, 8.38, 23.54], [8.692, 3.446, 16.003], [7.113, 5.514, 12.472], [9.335, 9.07, 19.05], [1.499, 0.587, 20.115], [8.119, 4.277, 23.963], [8.141, 6.498, 20.222], [9.873, 9.854, 22.154], [8.096, 1.014, 20.263], [0.178, 2.759, 14.215], [6.37, 4.601, 22.148], [2.873, 6.654, 19.864], [0.835, 3.575, 16.913], [4.622, 7.082, 23.907], [2.87, 7.131, 21.953], [9.881, 7.133, 21.954], [0.301, 9.213, 15.992], [8.12, 5.716, 22.436], [4.283, 8.223, 19.84], [2.868, 4.604, 22.152], [8.12, 0.466, 22.44], [4.623, 9.524, 23.965], [8.119, 9.526, 23.966], [1.123, 9.53, 23.97], [4.793, 4.349, 18.361], [2.656, 9.28, 14.912], [8.92, 4.374, 13.871], [1.675, 7.5, 16.554], [8.439, 0.755, 15.802], [4.968, 4.108, 16.329], [10.32, 6.419, 18.014], [5.185, 7.414, 15.718], [6.775, 2.528, 16.318], [9.036, 9.103, 14.103], [3.408, 2.71, 17.997], [0.484, 1.548, 12.171], [9.779, 1.043, 17.96], [1.626, 8.196, 19.306], [5.456, 5.531, 14.045], [5.016, 1.467, 14.9], [0.511, 0.004, 13.777], [3.123, 4.882, 14.021], [2.838, 3.109, 15.687], [6.501, 3.22, 18.425], [4.744, 9.687, 15.63]]}, "structure_after_r2SCAN": {"cell_angstrom": [10.5, 10.5, 29.0], "elements": "Si Si Si O O Si O Si O O O O O Si O Si O Si O O O Si O O Si O O O O O Si Si Si O Si Si O Si O O O O Si O Si O O O O O Si Si O O O Si Si O O O Si O O Si O O O O O O O O O O Hf O Hf Hf Hf O O Hf O O O O O O Hf Hf O Hf Hf O O Hf Hf O O Hf Hf Hf O O O Hf O Hf O Hf Hf O O O O O Hf O O Hf O O O O O O O O O O Hf O O O O O Hf O O Hf O O O Hf O Nd Nd O O O O Sm Nd O Sm O O Nd O O O Nd O Nd", "tags": "01111111100001010101110111110010001100111110011111000000000100001001011121112222112112211221212212122121211122121112112211112121121122212122222111111111111111111111", "positions_angstrom": [[6.223, 4.49, 6.398], [5.934, 4.196, 9.466], [8.366, 2.641, 10.562], [2.294, 2.453, 11.003], [2.582, 9.018, 10.9], [0.524, 5.802, 10.746], [0.853, 4.998, 9.368], [2.357, 5.982, 13.236], [9.475, 5.429, 11.134], [4.187, 0.811, 5.748], [7.568, 8.087, 5.849], [6.368, 3.982, 7.926], [7.666, 4.291, 5.65], [3.84, 8.329, 11.6], [9.73, 7.758, 7.33], [6.257, 9.968, 12.089], [4.166, 2.169, 7.942], [5.752, 2.094, 13.286], [9.373, 4.705, 7.585], [8.912, 2.532, 12.067], [7.012, 9.29, 13.324], [1.604, 10.132, 14.898], [4.89, 8.663, 6.203], [2.027, 1.021, 15.603], [8.316, 6.487, 11.719], [5.791, 5.754, 9.625], [7.638, 7.345, 10.536], [6.672, 9.702, 10.553], [3.679, 10.112, 8.041], [10.27, 10.38, 7.058], [7.357, 10.442, 9.261], [9.988, 9.17, 8.072], [6.169, 7.696, 6.658], [6.127, 0.39, 8.223], [6.213, 7.27, 9.758], [3.862, 2.476, 10.947], [9.416, 6.224, 5.301], [9.2, 7.764, 5.796], [9.709, 3.085, 9.77], [1.493, 5.366, 11.981], [3.468, 7.084, 12.598], [1.396, 6.579, 14.37], [1.053, 8.924, 10.338], [8.571, 9.499, 8.749], [10.389, 3.931, 8.597], [4.895, 7.844, 10.502], [8.037, 1.25, 9.852], [7.111, 3.605, 10.385], [0.12, 9.989, 11.07], [6.753, 3.241, 13.802], [9.216, 4.729, 5.954], [3.746, 9.859, 6.421], [6.428, 7.874, 8.282], [5.076, 3.48, 5.793], [2.205, 9.547, 5.88], [0.645, 10.102, 5.725], [0.906, 2.618, 6.055], [0.977, 9.071, 8.692], [0.717, 1.18, 5.253], [0.598, 7.383, 10.58], [3.995, 2.358, 6.322], [5.842, 6.102, 6.36], [2.51, 2.918, 5.929], [4.596, 0.791, 8.704], [4.432, 1.061, 10.282], [0.59, 2.769, 7.675], [10.373, 3.712, 5.379], [4.689, 9.49, 12.428], [10.183, 8.895, 5.03], [9.149, 7.201, 12.879], [4.542, 3.654, 10.076], [4.435, 2.639, 12.505], [10.334, 4.482, 21.811], [3.696, 9.37, 17.092], [7.237, 7.025, 16.349], [6.448, 1.061, 12.284], [1.586, 0.347, 22.104], [6.834, 8.255, 23.201], [3.33, 3.009, 23.203], [6.834, 9.729, 21.811], [6.476, 5.901, 17.881], [10.426, 1.729, 19.413], [6.834, 1.757, 21.618], [4.886, 0.463, 19.809], [5.104, 5.65, 19.973], [5.082, 1.712, 23.576], [1.584, 1.717, 23.576], [5.092, 3.068, 19.862], [6.689, 1.611, 19.371], [10.334, 3.011, 23.203], [3.336, 9.732, 21.817], [10.366, 7.292, 19.433], [6.831, 3.008, 23.202], [7.309, 8.383, 18.126], [1.584, 6.965, 23.576], [10.337, 8.26, 23.205], [10.458, 1.978, 15.654], [3.334, 1.759, 21.618], [7.044, 0.572, 17.65], [5.084, 0.345, 22.102], [5.082, 5.594, 22.096], [8.744, 9.933, 17.318], [6.837, 7.006, 21.614], [1.658, 3.064, 19.552], [8.58, 1.712, 23.574], [3.471, 9.559, 18.966], [3.226, 5.436, 17.882], [3.38, 2.12, 19.541], [8.585, 6.962, 23.57], [1.583, 5.599, 22.1], [6.689, 7.105, 19.456], [1.58, 4.159, 23.629], [9.79, 3.482, 18.841], [7.717, 5.62, 15.148], [8.475, 8.515, 15.881], [5.083, 4.154, 23.624], [0.875, 4.454, 18.245], [1.46, 5.753, 20.003], [10.34, 1.762, 21.619], [3.335, 8.258, 23.203], [9.058, 3.341, 15.724], [7.216, 5.538, 12.387], [9.844, 8.985, 18.753], [1.958, 0.46, 19.778], [8.582, 4.155, 23.625], [8.594, 6.373, 19.9], [10.336, 9.732, 21.816], [8.561, 0.908, 19.958], [0.481, 2.827, 13.907], [6.833, 4.479, 21.811], [3.311, 6.551, 19.528], [1.228, 3.458, 16.604], [5.086, 6.96, 23.57], [3.333, 7.009, 21.616], [10.345, 7.011, 21.617], [0.576, 9.252, 15.831], [8.583, 5.594, 22.098], [4.734, 8.107, 19.472], [3.331, 4.482, 21.814], [8.584, 0.344, 22.103], [5.086, 9.402, 23.628], [8.583, 9.404, 23.628], [1.586, 9.408, 23.633], [5.196, 4.264, 18.08], [2.815, 9.128, 14.555], [9.101, 4.378, 13.67], [1.935, 7.518, 16.35], [8.822, 0.654, 15.477], [5.272, 4.083, 16.048], [10.746, 6.334, 17.7], [5.571, 7.38, 15.385], [7.118, 2.374, 16.037], [9.285, 9.201, 13.859], [3.866, 2.567, 17.67], [0.529, 1.597, 11.927], [10.206, 0.982, 17.617], [2.069, 8.094, 18.984], [5.642, 5.432, 13.999], [5.23, 1.377, 14.676], [0.687, 0.079, 13.647], [3.32, 4.885, 13.94], [3.2, 3.032, 15.435], [6.902, 3.148, 18.15], [4.932, 9.551, 15.066]]}, "notes_on_the_results": {"known_limit": "Where our DFT code holds a lanthanide's 4f shell in the core, it uses pslibrary's PAW files with an added f projector. That projector was set by agreement with VASP, so a repeat in VASP isn't wholly independent. "}, "run_times": ["melt and quench of 2 cells with the learned potential PET-MAD, 64 runs (164 atoms): 2,916 to 4,838 s each on 4 vCPUs (AMD EPYC, Intel Xeon).", "r²SCAN relaxation in our DFT code, 128 runs (164 atoms): 154 to 1,115 s each on 16 vCPUs (AMD EPYC, Intel Xeon).", "HSE06 single point in our DFT code, 4 runs (164 atoms): 474 to 1,267 s each on 16 vCPUs (AMD EPYC, Intel Xeon)."]}